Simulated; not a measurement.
{"formula": "K3AgMo2O8", "space_group": "P-3m1", "property": "relaxed structure and formation energy", "method": {"name": "r²SCAN", "program": "dft", "known_error": "On oxides and halides in our tests, it missed measured formation enthalpies by 0.07 eV per atom and volumes by 1% on average. Its competing phases and elements may have used any of our builds. Put on one zero, their energies agreed within 0.13 meV per atom in nine of ten, but about one magnetic run in fifty ended in another state."}, "notes": ["A learned potential took the relaxation's first steps, and DFT finished it. No distortion of lower symmetry was looked for, except any that an order of spins or orbitals brings, so the crystal may be unstable against one.", "The hull is built from a list of measured and predicted phases of these elements, in the same method. Most of those were relaxed by a learned potential and then loosely by DFT, which in a few left the potential's cell as it was.", "In our tests the cohesive energies of 22 transition metals missed by 0.4 eV per atom on average, and a compound carries its elements' errors in proportion.", "A label such as K1 counts that element's sites, in the structure's order.", "The formation energy is relative to bcc K, fcc Ag, bcc Mo and O₂ molecules.", "Our list of phases has no other structure of this formula, so none was compared.", "r²SCAN puts Cu's and Ag's filled d levels too high, so such a compound's gap is typically 0.8 to 1.5 eV too narrow, and can close."], "values": {"formation_energy_eV_per_atom": -2.027, "energy_above_hull_meV_per_atom": 14, "cohesive_energy_eV_per_atom": 4.84, "band_gap_eV": 3.57, "gap_is_direct": false, "least_direct_gap_eV": 3.63, "density_g_per_cm3": 3.77, "volume_Å3_per_atom": 17.16, "magnetic_order": "none", "dimensions_of_bonding": 3, "is_polar": false, "nearest_neighbours_Å": {"Mo–O": 1.76, "Ag–O": 2.42, "K–O": 2.54}, "neighbours": {"K1": "12 O (6 at 2.89 and 6 at 3.47 Å) [distorted KO₁₂ icosahedron]", "K2": "10 O (1 at 2.54, 6 at 3.04 and 3 at 3.21 Å)", "Ag": "6 O at 2.42 Å [AgO₆ octahedron, angles 81 to 99°]", "Mo": "4 O (1 at 1.76 and 3 at 1.77 Å) [MoO₄ tetrahedron]", "O1": "1 Mo at 1.76 Å and 4 K (1 at 2.54 and 3 at 3.47 Å)", "O2": "1 Mo at 1.77 Å, 1 Ag at 2.42 Å (Mo–O–Ag 160°) and 4 K (1 at 2.89, 2 at 3.04 and 1 at 3.21 Å)"}, "shortest_distances_of_other_pairs_Å": {"K–Mo": 3.41, "K–Ag": 3.65}, "lowest_mixture_of_other_formulas": [{"formula": "K2MoO4", "space_group": "C2/m", "share_of_atoms": 0.5, "formation_energy_eV_per_atom": -2.282, "structure_is_from": "the Materials Project"}, {"formula": "K2Mo2O7", "space_group": "P-1", "share_of_atoms": 0.393, "formation_energy_eV_per_atom": -2.25, "structure_is_from": "the Materials Project"}, {"formula": "Ag2O", "space_group": "Pn-3m", "share_of_atoms": 0.107, "formation_energy_eV_per_atom": -0.148, "structure_is_from": "the Materials Project"}], "energy_above_that_mixture_meV_per_atom": 14}, "structure": {"cell": {"a": 6.003, "c": 7.698}, "sites": [["K", "1a", 0, 0, 0], ["K", "2d", "1/3", "2/3", 0.3512], ["Ag", "1b", 0, 0, 0.5], ["Mo", "2d", "1/3", "2/3", 0.7938], ["O", "2d", "1/3", "2/3", 0.0218], ["O", "6i", 0.1747, 0.8253, 0.7087]], "relaxed_in": "r²SCAN", "before_relaxation": {"source": "a calculated one from the Alexandria database", "space_group": "P-3m1", "cell": {"a": 6.162, "c": 7.839}, "sites": [["K", "1a", 0, 0, 0], ["K", "2d", "1/3", "2/3", 0.3438], ["Ag", "1b", 0, 0, 0.5], ["Mo", "2d", "1/3", "2/3", 0.7898], ["O", "2d", "1/3", "2/3", 0.0173], ["O", "6i", 0.1756, 0.8244, 0.7063]]}}, "notes_on_the_results": {"notes": ["Through its 6 O, Ag shares corners with 6 Mo. Through its 4 O, Mo shares corners with 3 Ag. That count leaves out K.", "No moments survive from a start with parallel spins.", "The band gap is indirect, from A to a point near k = (0, 0.41, 0.36). The least direct gap lies at a point near k = (0, 0.41, 0.36). Here k is in the reciprocal axes of the conventional cell."]}, "run_times": {"relaxation_and_ground_state": ["The learned potential PET-MAD, first guess at the structure, which DFT may not use (14 atoms): 15 s on 4 vCPUs (AMD EPYC).", "r²SCAN single point, 2 runs (14 atoms): 11 s (36 k-points, spin-polarised) and 13 s (144 k-points) on 4 vCPUs (Intel Xeon).", "r²SCAN relaxation (14 atoms, 36 k-points, 5 steps): 21 s on 4 vCPUs (Intel Xeon).", "r²SCAN single point with band energies, 4 runs (14 atoms, 36 k-points): from 10 s (bands at 24 k-points) to 24 s (bands at 38 k-points) on 4 vCPUs (Intel Xeon), summing to 70 s.", "Together these used 8.7 vCPU-minutes."]}}